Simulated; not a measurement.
{"formula": "Ca3Mg3In8", "space_group": "Immm", "property": "optical response and colour of a metal", "method": {"name": "r²SCAN", "program": "dft", "known_error": "In our tests on 21 metals, its reflectance near 633 nm missed the measured one by 4 percentage points in the median, but by 19 to 28 in copper, TiN and AuAl₂, and in an earlier test by 38 in VN."}, "notes": ["The spectrum is that of independent particles, without local fields or spin–orbit coupling. The free electrons' damping isn't calculated, but taken as 0.1 eV. The transitions between bands are smeared by 0.1 eV, and their lifetimes, which would smooth peaks and dips, are left out.", "A reflectance is a flat surface's at normal incidence, and the colour is that of its mirror reflection in daylight. They and ε are means over polarisations. The film is free-standing and has that mean ε, and the sunlight is AM1.5G. The sphere is far smaller than the wavelength, and a value for a range is a mean over photon energy.", "The lowest plasmon is taken as the first energy at which ε₁ rises through zero with an ε₂ under 2, or under 5 if that zero is sharp. The strongest peak of energy loss can lie far higher. Over 8 eV ε₁ often grazes zero, so the plasmon can be many eV wide, and another zero could have counted. Its energy hasn't been tested against measurement."], "structure": {"cell": {"a": 4.724, "b": 10.886, "c": 14.101}, "sites": [["Ca", "2a", 0, 0, 0], ["Ca", "4i", 0, 0, 0.2943], ["Mg", "2d", 0.5, 0, 0.5], ["Mg", "4h", 0, 0.1835, 0.5], ["In", "8l", 0, 0.2903, 0.1422], ["In", "8l", 0, 0.3687, 0.3475]], "relaxed_in": "r²SCAN", "starting_structure": "a calculated one from the Alexandria database"}, "values": {"unscreened_plasma_energy_of_free_electrons_eV": 3.93, "least_unscreened_plasma_energy_over_polarisations_eV": 3.35, "polarisation_of_plasmon_and_onset": "along c", "lowest_plasmon_eV": 11.43, "interband_onset_eV": null, "reflectance_percent": {"450 nm": 70, "550 nm": 68, "633 nm": 66, "650 nm": 65}, "permittivity_at_633_nm": {"ε1": -6.3, "ε2": 33}, "interband_ε2": {"0.5 eV": 58, "0.75 eV": 37, "1 eV": 35, "1.25 eV": 40, "1.5 eV": 32, "2 eV": 32, "3 eV": 12, "5 eV": 3.6}, "plasmonic_quality_−ε1/ε2_at_633_nm": 0.19, "colour_CIELAB": {"L*": 86, "a*": -1, "b*": -1, "C*": 2}, "sunlight_absorbed_by_an_opaque_piece_percent": 34, "daylight_through_a_10_nm_film_percent": 14, "width_of_hyperbolic_range_eV": 0.0, "absorption_of_a_small_sphere_in_water_um2_per_um3": {"400 to 700 nm": 11, "700 to 1350 nm": 3.9}, "mean_interband_ε2_from_800_to_2500_nm": 38}, "ground_state": {"method": "r²SCAN", "program": "dft", "energy_above_hull_meV_per_atom": 40, "magnetic_order": "none"}, "notes_on_the_results": {"notes": ["The free electrons' plasma energy is 3.93 eV (4.1 along a, 3.3 along b and 4.3 along c). The plasmon is given for light polarised along c, where the crystal conducts best. That polarisation's ε₁ first rises through zero at 1.01 eV, but with an ε₂ of 33 that is too damped to count as a plasmon. The lowest zero that is sharp, or has little loss, is the plasmon at 11.43 eV.", "For light polarised along c, the ε₂ of the transitions between bands is already over 1 at 0.3 eV, the lowest energy that is looked at, so no onset is given. A clear window, in which it stays under 1 just above the plasmon, is looked for only where the plasmon lies under 5 eV.", "At 633 nm, depending on the polarisation, it reflects 64% along a, 64% along b and 69% along c, a contrast of 5 points.", "The absorption of a small sphere of it in water has no strong, clear peak between 0.5 and 5 eV, but rises to 125 μm² per μm³ by 5 eV. The sphere's plasmon needs ε₁ near −3.5 and a small ε₂.", "From 1.17 eV to 1.90 eV, ε₁ is negative for one polarisation and positive for another, and that is the widest of several such stretches. But to count as hyperbolic it has to be larger in size than ε₂ in both, and no such range is 0.05 eV wide. Within that stretch it comes nearest at 1.41 eV, where ε is 10 + 29i along a, −3.0 + 34i along b and −15 + 42i along c."]}, "run_times": {"this_property": ["r²SCAN single point with independent-particle optics (14 atoms, 160 k-points, 80-point k-mesh for the optics, 199 bands, k·p interpolation between the k-points): 2.8 min on 4 vCPUs (Intel Xeon)."]}}